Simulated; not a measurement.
{"formula": "Sr5Nb4O15", "space_group": "P-3m1", "property": "effective masses", "method": {"name": "r²SCAN without spin–orbit coupling or phonons, as the bare bands' conductivity masses, averaged over each edge's carriers at 300 K", "program": "The DFT code and BoltzTraP2 26.3.1", "known_error": "We have no test on bands as narrow as its holes', whose masses depend strongly on the functional, and whose real carriers often hop as small polarons, while in our tests the electrons' masses of 12 semiconductors were 8% off HSE06's."}, "notes": ["A carrier's mass is the harmonic mean over directions.", "The distance to the next band is the least at one k-point, among the states within 0.1 eV of the edge.", "A density-of-states mass gives the effective density of states at 300 K, and can lie under the conductivity mass where a band isn't parabolic.", "The remaining notes are on the crystal's structure and ground state.", "In a wide-gap oxide of Ti, V, Nb, Ta, Mo or W, the gap in r²SCAN is typically 0 to 15% below the measured edge of absorption, by our tests."], "caution": "The crystal's structure or ground state is in some doubt; see the notes after the results.", "values": {"electron_mass_mₑ": 1.4, "electron_masses_by_direction_mₑ": {"in the ab plane": 0.96, "along c": 7.1}, "electron_density_of_states_mass_mₑ": 1.4, "effective_density_of_conduction_states_at_300_K_per_cm3": 4.3e+19, "conduction_bottom_at": "Γ", "distance_to_the_next_conduction_band_eV": 0.03, "hole_mass_mₑ": 3.3, "hole_masses_by_direction_mₑ": {"in the ab plane": 2.7, "along c": 6.2}, "hole_density_of_states_mass_mₑ": 2.8, "effective_density_of_valence_states_at_300_K_per_cm3": 1.2e+20, "valence_top_at": "A", "distance_to_the_next_valence_band_eV": 0.0}, "structure": {"cell": {"a": 5.666, "c": 11.502}, "sites": [["Sr", "1a", 0, 0, 0], ["Sr", "2d", "1/3", "2/3", 0.2183], ["Sr", "2d", "1/3", "2/3", 0.5629], ["Nb", "2c", 0, 0, 0.321], ["Nb", "2d", "1/3", "2/3", 0.894], ["O", "3e", 0.5, 0, 0], ["O", "6i", 0.1656, 0.8344, 0.8062], ["O", "6i", 0.169, 0.831, 0.3917]], "relaxed_in": "r²SCAN", "starting_structure": "a guess, made by putting other elements into another crystal's structure, and relaxing or resizing it with learned potentials"}, "ground_state": {"method": "r²SCAN", "program": "dft", "energy_above_hull_meV_per_atom": 15, "magnetic_order": "none"}, "notes_on_the_results": {"notes": ["The remaining notes are on the crystal's structure and ground state.", "The crystal lies 15 meV per atom above another structure of this formula, a measured one (COD 8101224) in space group P-3c1."]}, "run_times": {"this_property": ["r²SCAN single point with band energies, 6 runs (24 atoms, 36 k-points): from 7 s (bands at 28 k-points) to 38 s (bands at 320 k-points) on 16 vCPUs, summing to 2.1 min.", "BoltzTraP2, band interpolation and Boltzmann transport (24 atoms, 8 bands, 470 irreducible k-points): 23 s on 4 vCPUs (AMD EPYC).", "Together these used 36 vCPU-minutes."]}}